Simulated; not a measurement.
{"material": "amorphous Sr₀.₆Hf₀.₄O₁.₄ on 4H-SiC", "family": "amorphous insulators on GaN and silicon carbide", "design": {"channel": "4H-SiC", "host": "Sr", "guest": "Hf", "share": 0.4, "nitrogen": 0}, "what": "band alignment of amorphous Sr₀.₆Hf₀.₄O₁.₄ on 4H-SiC(0001)", "method": "The line-up is the mean of 10 stacks in r²SCAN, and the insulator's edges are the median of 6 vibrating cells in dielectric-dependent PBE0. All were quenched with the learned potential PET-MAD. The channel's edges are HSE06's, with spin–orbit coupling. The code is our DFT code, but for the channel's lattice and spin–orbit shift and the permittivity, which are VASP's. The interfaces are abrupt, with no interlayer. A stack has a gap if r²SCAN gives it over 0.3 eV at its one k-point. The others are averaged in, and the barriers are unsound if they are the majority. The optical permittivity is from r²SCAN in VASP.", "check_against_measurements": {"summary": "Barriers for holes were compared with 18 photoemission values from three groups, mostly of simple oxides on GaN. A change of insulator within one group's values was 0.63 eV off, against 1.03 eV for predicting no change, but among the metal oxides alone it was hardly better than predicting no change. Barriers for electrons failed the same check (1.6 eV off, no better than no change), and oxynitrides, the interface's own dipole and the other properties are unchecked.", "properties": {"barrier for holes": {"bar": "missed, with an error in a change of 0.63 eV, where 0.5 was allowed and predicting no change gives 1.03", "least_change_taken_as_resolved": "0.65 eV"}}, "failed": {"barrier for electrons": "an error in a change of 1.63 eV, against a bar of 0.50 and 1.60 for predicting no change"}}, "known_limit": "Against 12 measured cases on GaN and SiC, ten of this method's conduction edges were within about 0.8 eV, as often high as low. MgO's was about 3 eV too low, and that of an oxide of Al and Ti 1.5 eV too high. So a change in the barrier for electrons between insulators was no better than predicting none.", "caveats": ["By our own rule, a cell is partly crystallised if its cations' strongest Bragg peak is over half a perfect crystal's. Glassy ones have 0.15 to 0.4 of it, and some lie between.", "The hybrid's gaps of these glasses can miss those of real films by about 2 eV either way. Silica's is 9.9 eV against a measured 8.9 (Afanas'ev and Stesmans, 2000), and MgO's barriers on GaN are 2.3 eV for holes and 0.1 for electrons, against a measured 1.2 and 2.8 (Supardan and colleagues, 2019)."], "percent_of_stacks_with_a_gap": 100.0, "channel_gap_ev": 3.137, "values": {"electron_barrier_ev": 0.008, "hole_barrier_ev": 2.425, "insulator_gap_ev": 5.57, "density_g_cm3": 6.041, "optical_permittivity": 3.359}, "standard_errors_of_sampling": {"electron_barrier_ev": 0.173, "hole_barrier_ev": 0.173, "insulator_gap_ev": 0.064, "density_g_cm3": 0.035, "optical_permittivity": 0.01}, "partly_crystallised_but_counted_with_the_rest": {"stacks": "1 of 10", "cells_of_the_glass": "0 of 6"}, "definitions": "The barrier for holes is the channel's valence edge less the insulator's, and that for electrons is the insulator's conduction edge less the channel's. By our own rule, the glass's valence edge passes over one filled level for every 20 anions, which in oxides usually puts it 0.2 to 0.7 eV under the highest, and with nitrogen can put it further. Its conduction edge passes over up to as many empty levels that are spread over fewer than ten atoms.", "run_times": ["r²SCAN and HSE06 on the channel's crystal in our DFT code (8 atoms): 8 s on 16 vCPUs (Intel Xeon).", "melt, quench and vibrations of the glass with PET-MAD, 6 runs (101 atoms): 1,459 to 1,551 s each on 4 vCPUs (AMD EPYC).", "r²SCAN relaxation of the glass in our DFT code, 6 runs (101 atoms): 190 to 636 s each on 16 vCPUs (AMD EPYC, Intel Xeon).", "levels of the glass in our DFT code, once with HSE06 and twice with dielectric-dependent PBE0, 6 runs (101 atoms): 449 to 887 s each on 16 vCPUs (AMD EPYC, Intel Xeon).", "melt and quench of the insulator on the channel with PET-MAD, 10 runs (276 atoms): 640 to 2,003 s each on 16 vCPUs (AMD EPYC, Intel Xeon).", "r²SCAN relaxation of the stack in our DFT code, 10 runs (372 atoms): 292 to 755 s each on 16 vCPUs (AMD EPYC, Intel Xeon)."]}